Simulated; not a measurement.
{"material": "amorphous Si₄₈B₃₀Al₁₄Sr₈ oxide", "nominal_atomic_percent": {"Al": 5.19, "B": 11.11, "O": 62.96, "Si": 17.78, "Sr": 2.96}, "how_its_cells_were_made": "The learned potential PET-MAD-S 1.6 cooled 6 melts of about 99 atoms (starting temperature 4200 to 4500 K) at 120 K/ps, with its pressure corrected to DFT's, to 45% of their starting temperature, and then to 300 K in a few ps. VASP, in r²SCAN+rVV10 without spin, then relaxed each glass's atoms and volume at 0 K. Springs kept the hot anions from pairing. So fast a quench leaves more disorder than a real glass has, and the composition may really crystallise or unmix.", "caution": "Some of these results are doubtful; see the notes after them.", "cell": "Number 1 of 5. One cell's values scatter about the glass's.", "atoms_in_the_cell": {"Al": 5, "B": 11, "O": 63, "Si": 18, "Sr": 3}, "structure": {"method": "A learned potential's quench, last relaxed in r²SCAN+rVV10 by our DFT code.", "cubic_cell_side_angstrom": 11.232, "positions_angstrom": {"Al": [[7.83, 8.51, 9.66], [9.42, 10.85, 9.88], [2.22, 6.75, 1.53], [10.02, 4.49, 7.1], [5.08, 9.7, 6.87]], "B": [[8.38, 6.84, 7.27], [2.93, 4.02, 4.61], [8.98, 8.64, 5.64], [5.54, 1.35, 10.41], [3.62, 0.5, 8.64], [3.91, 6.62, 11.13], [0.64, 2.02, 11.06], [3.52, 6.39, 4.16], [2.62, 8.27, 10.04], [5.04, 8.32, 9.99], [7.37, 10.7, 7.77]], "O": [[3.34, 2.72, 4.33], [2.74, 7.23, 3.38], [8.23, 10.2, 8.72], [1.8, 9.96, 3.84], [2.03, 4.16, 8.2], [11.21, 0.5, 5.43], [10.67, 2.79, 11.1], [6.56, 10.14, 3.35], [8.27, 5.35, 7.15], [8.66, 9.16, 4.45], [4.52, 0.59, 3.52], [3.45, 5.04, 3.87], [6.56, 4.59, 5.29], [2.46, 11.2, 9.26], [4.16, 10.95, 7.62], [5.96, 2.84, 3.52], [3.88, 6.07, 1.13], [10.42, 5.4, 10.62], [3.81, 8.93, 9.95], [1.47, 2.41, 10.0], [1.91, 8.49, 1.52], [9.68, 4.76, 1.75], [10.12, 3.11, 6.04], [11.1, 10.9, 9.59], [1.46, 8.76, 9.56], [8.63, 0.87, 10.72], [3.37, 1.87, 8.19], [2.03, 4.21, 5.59], [8.41, 3.96, 3.63], [5.51, 5.78, 7.31], [6.35, 2.07, 11.1], [0.98, 1.95, 7.31], [9.92, 9.3, 6.4], [6.81, 9.88, 6.88], [4.37, 6.85, 5.1], [7.79, 7.48, 0.03], [7.05, 0.83, 7.78], [10.15, 3.71, 8.61], [6.51, 3.32, 7.57], [7.03, 7.5, 2.97], [6.15, 8.96, 9.66], [0.15, 5.55, 6.86], [2.79, 6.28, 7.05], [0.92, 10.19, 7.35], [9.28, 9.25, 10.66], [4.71, 0.65, 9.82], [4.14, 9.36, 2.67], [10.18, 7.32, 1.2], [8.66, 9.33, 1.94], [7.62, 2.17, 5.49], [2.65, 7.0, 10.65], [0.9, 1.1, 0.71], [10.54, 2.41, 3.03], [8.35, 3.61, 10.49], [5.07, 6.99, 10.52], [5.18, 1.69, 5.83], [9.92, 0.62, 7.37], [8.29, 7.34, 8.47], [4.57, 9.91, 5.2], [4.56, 8.16, 7.4], [8.53, 7.41, 6.06], [0.94, 5.64, 1.46], [8.28, 2.48, 1.6]], "Si": [[8.04, 2.22, 0.04], [7.65, 8.92, 3.19], [6.68, 4.78, 6.88], [1.2, 10.28, 9.01], [9.41, 3.32, 2.49], [9.96, 3.9, 10.17], [6.56, 1.92, 6.71], [7.21, 3.36, 4.44], [2.58, 8.94, 2.92], [9.0, 8.3, 0.73], [1.94, 2.58, 8.51], [10.66, 5.77, 0.96], [10.79, 1.77, 6.53], [1.69, 5.1, 6.94], [5.0, 10.26, 3.7], [4.8, 1.99, 4.25], [10.75, 10.63, 6.64], [4.31, 6.76, 6.74]], "Sr": [[6.56, 5.93, 1.38], [11.23, 0.21, 2.62], [2.6, 0.25, 5.76]]}}, "density": {"method": "The volume that VASP's r²SCAN+rVV10 gave after the learned potential's quench.", "known_error": "It was 4% from the measured density (root mean square) in 45 oxide glasses and dense films.", "g_per_cm3": 2.38}, "thermal_conductivity": {"method": "Calculated by the harmonic theory of Allen and Feldman, in r²SCAN+rVV10 without spin, by our plane-wave PAW DFT code. That relaxed the cell's atoms again at its volume, to 0.003 eV/Å, and found its force constants by perturbation theory, at 500 eV and Γ. They were interpolated to 4×4×4 wavevectors, with the long-ranged forces of the Born charges. A mode's diffusivity sums its couplings to the others by the heat flux, and we gave that sum's delta function a Gaussian's standard deviation of 1.6 meV, which is four spacings of the lower half of the modes. The modes have Bose–Einstein statistics, and the structure is frozen at every temperature. Anharmonicity, the long free paths of sound waves, any electrons' heat and a film's interfaces are left out.", "known_error": "It usually reads low, and it failed its check on films. For about 55 bulk oxide glasses at room temperature, it gave a median 0.8 of the measured value, and 0.65 to 1.1 for eight in ten. About a quarter of those were measured as diffusivities, which we multiplied by our own heat capacities. For 19 oxide and nitride films the median was 0.8 too, but that range was 0.5 to 1.6, and it predicted the changes between one laboratory's films no better than assuming none. In–Zn and In–Ga–Zn oxides read 0.45 to 0.75, and no oxide of Hf or Zr could be checked. Other temperatures are nearly unchecked, and the cold values can be much lower still, as Si₃N₄'s was at 100 K.", "at_300_k_w_per_m_k": 0.696, "along_x_y_and_z_at_300_k_w_per_m_k": [0.705, 0.795, 0.588], "by_temperature_w_per_m_k": {"100 K": 0.353, "150 K": 0.484, "200 K": 0.578, "250 K": 0.645, "300 K": 0.696, "400 K": 0.765, "500 K": 0.809, "600 K": 0.838}}, "dielectric_response": {"method": "Perturbation theory in r²SCAN+rVV10 by our DFT code, on a shifted 2×2×2 mesh, with the ions' part from the harmonic modes at Γ. One soft mode can dominate that part in a cell.", "known_error": "These weren't themselves checked against measurements. In 356 oxide cells both constants were a median 2% above those of a method in VASP, whose static constant erred by about 25% against measured oxides. That one was 1.6 to 1.8 times too high for five of nine films with much La or Zr, and only 0.4 to 0.6 of the four highest measured constants, those of Nb₂O₅, SrTa₂O₆, LaLuO₃ and a bismuth borate.", "electronic_dielectric_constant": 2.26, "static_dielectric_constant": 5.04, "mean_born_charges_e": {"Al": 2.73, "B": 2.2, "O": -1.6, "Si": 3.09, "Sr": 2.39}}, "notes_on_the_results": {"caution": ["In this cell, as last relaxed in r²SCAN+rVV10 by our DFT code, boron has only two neighbours within 2 Å at 1 of 11 sites. The learned potential's fast quench often leaves such atoms, which a real glass needn't have. In r²SCAN+rVV10, cells with them typically have a harmonic mode at 1,800 to 2,100 cm⁻¹, which cells without them lack."], "remarks": ["One melt gave no relaxation. The relaxation stalled."]}, "run_times": ["r²SCAN+rVV10 relaxation, perturbation theory with a field and Allen–Feldman sums in our DFT code (100 atoms): 400 s on 16 vCPUs (AMD EPYC)."]}